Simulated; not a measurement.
{"property": "capture of carriers at a defect's level", "host": "α-Al₂O₃", "formula": "Al2O3", "space_group": "R-3c", "defect": "Mg on a site of Al next to a vacancy of O", "symbol": "Mg_Al–v_O", "level": "(+1/0)", "series": ["Capture at the levels of Mg_Al–v_O in α-Al₂O₃", "Capture at the (+1/0) level of Mg_Al in α-Al₂O₃, alone and with a neighbouring defect", "Capture at the (+1/0) level of v_O in α-Al₂O₃, alone and with a neighbouring defect"], "method": "Every value is calculated by DFT, and not measured, in our plane-wave PAW DFT code. Each is under its method's name: the screened hybrid HSE06; DD-r²SCAN, which is r²SCAN with a share of 1/ε∞ = 0.322 of unscreened exact exchange; the middle-range hybrid HISS; or plain r²SCAN, whose gap is too narrow. The cell has 190 sites, on r²SCAN's lattice, with one mean-value k-point and smooth cutoffs centred on 510 eV (HSE06 and HISS) and 540 eV (DD-r²SCAN and r²SCAN). Each charge's start came from a search of many sites, shapes and spins in r²SCAN and HSE06, on an earlier build. HSE06 relaxed those starts. To find two states that a downhill path joins, one charge's structure is then given the other charge and relaxed. Each method relaxed both states at those spins, and followed each along the line through the minima, with closed shells kept unpolarised. Lower electronic states were searched for at both minima's structures, and not at the other points. The points take a looser SCF tolerance than the default, which moved a test's energy by under 0.2 meV. Where the carrier leaves its orbital on the defect, the difference of the two curves is extended as a straight line. Levels have Kumagai and Oba's correction (Phys. Rev. B 89, 195205), and count from that method's own band edges. The ions beyond the cell are added, as a second vibration that a point charge displaces, to the relaxation energies, Huang–Rhys factors, light, barriers and cross-sections. Cross-sections follow Alkauskas, Yan and Van de Walle (Phys. Rev. B 90, 075202), on each method's anharmonic curves. All take HSE06's electron–phonon coupling with the bands within 26 meV of the edge, uncorrected for the cell's charge, and a point charge's Sommerfeld factor at HSE06's harmonic mean mass. That analysis is by our own code. There is no spin–orbit coupling, dispersion term, vibrational entropy or narrowing of the gap by vibrations.", "lab_check": {"result": "This kind missed most of the marks that were set before it was compared with measurements. Only its levels passed. The figures are HSE06's, mostly for Si, Ge and GaN, and no gate oxide or silicon nitride was checked.", "levels": "Passed in HSE06 and DD-r²SCAN, and missed in the other two. 55 of 57 were found, and missed by 0.13 eV on average (10% of the gap), and by up to 0.67. DD-r²SCAN's missed by 0.13, HISS's by 0.18 and r²SCAN's by 0.28. Differences within a host missed by 0.14 eV, which is 90% of their mean size, though those over 0.2 eV had the right sign in 93% of pairs. The only three in oxides (Ga₂O₃ and ZnO) were all about 0.4 eV too shallow (34 to 71% of their depth). HSE06's gaps of GaN and AlN are 8% too narrow, and the other hybrids' 5 to 16% too wide. Oxides' gaps may be further off.", "relaxation_energies": "Missed. 20 were too large by 0.17 eV on average (53% of the measured mean), as an offset and not a factor, and the other hybrids' were larger still. In GaN about 0.07 eV of that comes from how the measured ones are defined. Changes within a host were good to 28%, and those over 0.1 eV had the right sign in 96% of pairs. Ten phonon energies were 37% too low, largely as they leave out the ions beyond the cell.", "light": "Missed. All 16 energies were too low, by 0.45 eV on average (17%; DD-r²SCAN's missed by 12% and HISS's by 11%) and by up to 1.3 in ZnO, though changes over 0.2 eV within a host all had the right sign. Ten widths in GaN were within 11% on average, but their order was unreliable.", "cross_sections": "Missed badly. 30 of 44 got a value. The 16 that release under three times their relaxation energy were off by a median factor of 10, and by up to 10⁵. The other 14 were off by a median factor of about 6,000, and by up to 10¹⁰ or more, nearly all too low, as were all 7 at attractive centres.", "barriers": "Missed. The cross-sections' own had a value for only 11, which missed by 0.02 eV on average, or as much as their size. Of the 16 classical barriers on the curves, 8 were under 0.1 eV, and the rest were 0.12 to 2.3 eV. So a high barrier or a small cross-section here doesn't show that the real capture is slow."}, "known_error": "A random sample, of 69 levels of 25 defects, was repeated in HSE06 in a cell about twice as large, at one k-point. In gaps over 2 eV the levels moved by 0.3% of the gap on average, the relaxation energies by 1.5% of their mean and the barriers by 5% of theirs. In narrower gaps those were 1.3%, 7% and 27%, the last mostly in a few cases. Cross-sections typically moved under twofold, but at worst by over 10⁵ (in Ge). By the later, fuller set of those repeats, about one in nine distances between the minima, and one in seven Huang–Rhys factors, moved by 10% or more. Searching 26 crossings in all coordinates changed their barriers by about 20% of their mean, and lowered 5 by over 0.1 eV. In a small cell, VASP's HSE06 repeated 172 sums of the two relaxation energies to 0.3% of their mean in the wider gaps, and to 0.5% in the narrower. In one more it ended in another electronic state, and was 55% higher. A barrier that rests on an extended curve is rough. Searching 61 defects again, with three times the random moves, found a lower state at 7 of their 183 stable charges (4%).", "definitions": "Q is the mass-weighted distance along the straight line from the higher charge's minimum (x = 0) to the lower's (x = 1). A charge's relaxation energy is its energy at the other's structure above its own minimum. Its phonon energy is from the cell's curvature along Q about that minimum, and its Huang–Rhys factor counts the phonons in its relaxation. A barrier on the curves is the least classical energy at which the two states meet, with the carrier at its band's edge. Tunnelling or a crossing off the line can make a real activation energy far lower, and a repulsive centre's field adds to it. Marcus's is (released − λ)²/4λ, for the mean relaxation energy λ, where the two are within twofold. A capture is inverted if it releases more than the final charge's relaxation energy. Light's energies are vertical ones, between the level and that band's edge. They're given where they lie in the gap and both charges keep the carrier on the defect, and don't show that it glows. A width is at half height, for a Gaussian. It takes one vibration along the line for all those in the cell, and so is narrower than they would give wherever soft and stiff ones both take part. A cross-section is for direct capture by many phonons alone, into one final structure, and is the coefficient over √(3kT/m), with the density-of-states mass. It leaves out capture through excited or hydrogen-like states, other vibrations, Auger capture and light, so a real one can be far larger. The carrier is taken to be in its band, though many oxides trap holes by themselves. A host's atom between the sites, with an empty site beside it, has sometimes just swung aside by about 1 Å, with its bonds whole. A small v is a vacancy.", "band_gap_eV": {"HSE06": 8.11, "DD-r²SCAN": 10.15, "HISS": 9.45, "r²SCAN": 7.15}, "level_above_valence_band_eV": {"HSE06": 3.92, "DD-r²SCAN": 4.98, "HISS": 4.63, "r²SCAN": 3.07}, "distance_between_the_minima_u½Å": {"HSE06": 1.82, "DD-r²SCAN": 1.81, "HISS": 1.83, "r²SCAN": 1.8}, "longest_move_of_an_atom_Å": {"HSE06": 0.2, "DD-r²SCAN": 0.2, "HISS": 0.2, "r²SCAN": 0.2}, "part_of_each_relaxation_energy_from_ions_beyond_the_cell_eV": 0.39, "states": [{"charge": 1, "net_spin_μB": 0, "structure_in_HSE06": "One Mg lies on a 6-fold site of Al, with 5 O at 1.91 to 2.06 Å. A 4-fold site of O is empty, 1.99 Å from the Mg.", "relaxation_energy_eV": {"HSE06": 1.57, "DD-r²SCAN": 1.66, "HISS": 1.68, "r²SCAN": 1.54}, "phonon_energy_meV": {"HSE06": 55, "DD-r²SCAN": 57, "HISS": 57, "r²SCAN": 55}, "Huang_Rhys_factor": {"HSE06": 25.0, "DD-r²SCAN": 26.0, "HISS": 26.0, "r²SCAN": 25.0}}, {"charge": 0, "net_spin_μB": 1, "structure_in_HSE06": "One Mg lies on a 6-fold site of Al, with 5 O at 1.94 to 2.08 Å. A 4-fold site of O is empty, 1.83 Å from the Mg.", "relaxation_energy_eV": {"HSE06": 1.57, "DD-r²SCAN": 1.64, "HISS": 1.66, "r²SCAN": 1.55}, "phonon_energy_meV": {"HSE06": 56, "DD-r²SCAN": 57, "HISS": 57, "r²SCAN": 56}, "Huang_Rhys_factor": {"HSE06": 25.0, "DD-r²SCAN": 25.0, "HISS": 26.0, "r²SCAN": 24.0}}], "electron_capture": {"reaction": "Mg_Al–v_O(+1) + e⁻ → Mg_Al–v_O(0)", "centre": "attractive", "energy_released_eV": {"HSE06": 4.19, "DD-r²SCAN": 5.17, "HISS": 4.82, "r²SCAN": 4.09}, "barrier_rests_on_an_extended_curve_in": "HSE06, DD-r²SCAN and r²SCAN", "Marcus's_barrier_eV": {"HSE06": 1.09, "DD-r²SCAN": 1.88, "HISS": 1.49, "r²SCAN": 1.04}, "emitted_light_eV": {"HSE06": 2.62, "DD-r²SCAN": 3.53, "HISS": 3.16, "r²SCAN": 2.53}, "its_width_at_0_K_eV": {"HSE06": 0.76, "DD-r²SCAN": 0.78, "HISS": 0.78, "r²SCAN": 0.76}, "absorbed_light_that_frees_the_carrier_eV": {"HSE06": 5.77, "DD-r²SCAN": 6.83, "HISS": 6.5, "r²SCAN": 5.62}, "doubts_on_the_cross_section": "An attractive centre often captures much faster through its hydrogen-like states.", "direct_multiphonon_cross_section_at_300_K_cm²": {"HSE06": 2e-21, "DD-r²SCAN": "under 1e-24", "HISS": 2.2e-24, "r²SCAN": 5.1e-21}, "in_HSE06": {"coupling_eV_per_u½Å": 0.14, "coupling_taken_at": "Mg_Al–v_O(0)", "Sommerfeld_factor_at_300_K": 10.0, "coefficient_at_300_K_cm³_per_s": 3.7e-14, "cross_section_cm²": {"150 K": 9e-22, "450 K": 1.1e-20}, "its_activation_energy_near_300_K_eV": 0.08}}, "hole_capture": {"reaction": "Mg_Al–v_O(0) + h⁺ → Mg_Al–v_O(+1)", "centre": "neutral", "energy_released_eV": {"HSE06": 3.92, "DD-r²SCAN": 4.98, "HISS": 4.63, "r²SCAN": 3.07}, "Marcus's_barrier_eV": {"HSE06": 0.88, "DD-r²SCAN": 1.68, "HISS": 1.31, "r²SCAN": 0.37}, "emitted_light_eV": {"HSE06": 2.35, "DD-r²SCAN": 3.32, "HISS": 2.95, "r²SCAN": 1.53}, "its_width_at_0_K_eV": {"HSE06": 0.76, "DD-r²SCAN": 0.79, "HISS": 0.8, "r²SCAN": 0.75}, "absorbed_light_that_frees_the_carrier_eV": {"HSE06": 5.5, "DD-r²SCAN": 6.62, "HISS": 6.28, "r²SCAN": 4.62}, "doubts_on_the_cross_section": "With the coupling at Mg_Al–v_O(0) instead, HSE06 gives under 1e-24 cm².", "direct_multiphonon_cross_section_at_300_K_cm²": {"HSE06": 1.6e-23, "DD-r²SCAN": "under 1e-24", "HISS": "under 1e-24", "r²SCAN": 8.1e-20}, "in_HSE06": {"coupling_eV_per_u½Å": 0.0048, "coupling_taken_at": "Mg_Al–v_O(+1)", "Sommerfeld_factor_at_300_K": 1.0, "coefficient_at_300_K_cm³_per_s": 1.3e-16, "cross_section_cm²": {"150 K": 6.5e-24, "450 K": 7.8e-23}, "its_activation_energy_near_300_K_eV": 0.07}}, "agreement_between_methods": {"the_level_lies": {"in the gap's lower half": "HSE06, DD-r²SCAN, HISS and r²SCAN"}, "the_lower_barrier_on_the_curves_is": {"the hole's": "HSE06, DD-r²SCAN, HISS and r²SCAN"}, "the_electron's_capture_is": {"inverted": "HSE06, DD-r²SCAN, HISS and r²SCAN"}, "the_hole's_capture_is": {"inverted": "HSE06, DD-r²SCAN, HISS and r²SCAN"}, "range_of_λ_among_the_hybrids_as_percent_of_its_mean": 6}, "atoms_in_HSE06": {"orbital_that_takes_the_carrier": "By Löwdin's projections at x = 0.5 and one k-point, which can make like atoms differ, it has 26% on Al2 (mostly p), 14% on Al1 (mostly p), 13% on Al3 (mostly p) and 9% on Mg1 (mostly s), and 1% on the half of the atoms that is furthest from the defect.", "bonds_and_near_distances_that_change_most_Å_from_+1_to_0": ["Al2–Mg1 3.604 → 3.285", "Al3–Al2 3.987 → 3.718", "Al1–Mg1 3.778 → 3.536", "O3–Mg1 1.962 → 2.079", "O10–Al2 1.778 → 1.886", "Al5–O7 1.970 → 1.905", "O6–Al6 1.975 → 1.915", "Al7–O9 2.083 → 2.024", "Al4–O8 2.052 → 1.997"], "shortest_distances_between_a_vacancy's_neighbours_Å": ["Al–Al 2.92 → 2.79 (2.65 in the perfect crystal)", "Al–Mg 3.04 → 2.88 (2.79 in the perfect crystal)", "Al–Al 3.13 → 2.91 (2.79 in the perfect crystal)", "Al–Mg 3.60 → 3.28 (3.22 in the perfect crystal)", "Al–Mg 3.78 → 3.54 (3.50 in the perfect crystal)", "Al–Al 3.99 → 3.72 (3.50 in the perfect crystal)"], "columns": "atom | place at x = 0, in Å from the defect's middle | move to x = 1, in Å | moments at x = 0 and 1, in μB | Bader charges likewise", "nearest_atoms": ["Mg1 | 0.50 0.75 -0.44 | -0.07 -0.12 0.09 | 0.00 0.14 | 1.74 1.72", "O1 | -0.34 2.21 0.46 | -0.01 -0.01 0.01 | 0.00 0.01 | -1.72 -1.72", "O2 | 2.17 0.48 0.48 | 0.01 0.00 0.00 | 0.00 0.01 | -1.72 -1.72", "O3 | 1.16 1.97 -1.82 | 0.00 -0.04 0.03 | 0.00 0.00 | -1.72 -1.72", "O4 | 1.16 -0.67 -1.74 | 0.01 -0.01 -0.03 | 0.00 0.02 | -1.72 -1.73", "Al1 | -2.09 -0.75 1.87 | 0.07 -0.01 -0.07 | 0.00 0.14 | 2.57 2.50", "Al2 | 0.58 -2.33 1.44 | -0.10 0.14 -0.10 | 0.00 0.22 | 2.56 2.06", "Al3 | -2.10 -0.73 -1.05 | 0.06 -0.01 0.07 | 0.00 0.11 | 2.57 2.53", "O6 | -2.58 0.46 0.42 | -0.05 0.03 0.01 | 0.00 0.04 | -1.73 -1.77", "O7 | -2.59 -1.94 0.44 | -0.06 -0.04 -0.01 | 0.00 0.04 | -1.73 -1.76", "O8 | -1.01 -2.10 2.54 | -0.02 -0.02 0.05 | 0.00 0.04 | -1.72 -1.76", "O9 | -1.19 0.68 2.53 | -0.02 0.03 0.04 | 0.00 0.02 | -1.72 -1.74", "Al4 | 0.43 -2.12 4.00 | -0.01 0.00 -0.04 | 0.00 0.00 | 2.58 2.59", "Al5 | -4.36 -2.13 1.28 | 0.01 0.00 0.00 | 0.00 0.00 | 2.59 2.59", "Al6 | -4.36 0.65 -0.41 | 0.01 -0.01 0.00 | 0.00 0.00 | 2.59 2.59", "Al7 | -1.96 2.02 3.93 | 0.00 -0.01 -0.01 | 0.00 0.00 | 2.59 2.59"]}, "curves_in_HSE06": {"columns": "x | Q in u½Å | the cell's energy in eV above its own minimum, of Mg_Al–v_O(+1) | of Mg_Al–v_O(0). Brackets mark a point that the curve leaves out, as one charge's electrons are changing their state there or before it, and a dash one that wasn't obtained.", "points": ["-1.47 | -2.67 | 2.603 | (6.551)", "-1.08 | -1.96 | 1.402 | (4.843)", "-0.71 | -1.29 | 0.601 | 3.347", "-0.34 | -0.63 | 0.141 | 2.106", "0.00 | 0.00 | 0.000 | 1.180", "0.25 | 0.45 | 0.075 | 0.670", "0.50 | 0.91 | 0.297 | 0.300", "0.75 | 1.36 | 0.666 | 0.076", "1.00 | 1.82 | 1.179 | 0.000", "1.34 | 2.44 | 2.105 | 0.143", "1.70 | 3.08 | 3.335 | 0.604", "2.06 | 3.73 | 4.827 | 1.403", "2.43 | 4.42 | 6.581 | 2.602"]}, "host_crystal": {"primitive_cell_Å": ["-4.7596 0.0000 0.0000", "2.3798 -4.1219 0.0000", "-2.3798 1.3740 4.3321"], "supercell_matrix": [[-2, -3, -1], [0, 2, -1], [3, 0, -1]], "nearest_image_Å": 12.7, "means_over_directions_in_r²SCAN": {"optical_permittivity": 3.1, "static_permittivity": 10.1, "mean_longitudinal_optical_phonon_meV": 108}, "masses_of_one_band_and_valley_in_HSE06": {"electron": {"density_of_states": 0.38, "harmonic_mean": 0.38}, "hole": {"density_of_states": 2.1, "harmonic_mean": 0.9}}}, "run_times": ["HSE06 relaxation and search for lower electronic states in our DFT code, 3 runs (189 atoms): 18 to 25 s each on one H100.", "HSE06 in our DFT code: both charges' relaxations, the points of both curves, and the searches for lower electronic states (189 atoms): 144 s on one H100.", "HSE06 relaxation of the perfect supercell, and band edges in the primitive cell, in our DFT code (190 atoms): 22 s on one H200.", "HSE06 electron–phonon couplings with the band edges in our DFT code (189 atoms): 107 s on one H100.", "DD-r²SCAN in our DFT code: both charges' relaxations, the points of both curves, and the searches for lower electronic states (189 atoms): 182 s on one H100.", "DD-r²SCAN relaxation of the perfect supercell, and band edges in the primitive cell, in our DFT code (190 atoms): 14 s on one H200.", "HISS in our DFT code: both charges' relaxations, the points of both curves, and the searches for lower electronic states (189 atoms): 191 s on one H100.", "HISS relaxation of the perfect supercell, and band edges in the primitive cell, in our DFT code (190 atoms): 28 s on one H200.", "r²SCAN in our DFT code: both charges' relaxations, the points of both curves, and the searches for lower electronic states (189 atoms): 1,037 s on 32 vCPUs (Intel Xeon Platinum 8488C).", "r²SCAN relaxation of the perfect supercell, and band edges in the primitive cell, in our DFT code (190 atoms): 12 s on 32 vCPUs (AMD EPYC)."]}